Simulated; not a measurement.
{"formula": "CeVOTe2", "space_group": "C2/m", "property": "electric field gradients and quadrupole couplings", "method": {"name": "r²SCAN", "program": "dft", "known_error": "In our tests on 74 crystals, none a known magnet or with a U, 83 quadrupole couplings lay typically 10% from the measured ones, but small ones can be far off, and in four salts with nearly degenerate d orbitals Fe's Mössbauer splittings were mostly 1.6 to 3 times too large."}, "notes": ["The gradients are for atoms at rest. Vzz is the tensor's principal value of largest size. A coupling is the size of eQVzz/h, for the isotope's tabulated quadrupole moment Q (Stone, IAEA, INDC(NDS)-0833, 2021). A site's number counts its element's sites in the structure's order.", "Spin–orbit coupling is left out, which can move the gradients at and beside Ce and Te. In our tests it moved some heavy elements' by next to nothing, and Bi's in Bi₂Se₃ by over half.", "The gradients are those of the magnetic state, whose order, uneven filling of the orbitals or slight distortion can give a site a gradient or an asymmetry that the structure's symmetry forbids. Where it makes a site's atoms differ, the largest is given. An NQR line leaves out the hyperfine field of that order, which would split it.", "The remaining notes are on the crystal's structure and ground state.", "r²SCAN leaves the 4f electron of trivalent Ce at the Fermi level, which can make an insulator a metal. A partly filled 4f shell has several states in r²SCAN, and a calculation can end in one that is up to 0.1 eV per atom above the lowest.", "r²SCAN can give a metal moments that are too large, or that the real one lacks, and can choose the wrong order."], "caution": "Some of these results are doubtful; see the notes after them.", "values": {"sites": {"Ce": {"Vzz_1e21_V_per_m2": null}, "V1": {"Vzz_1e21_V_per_m2": 4.8, "asymmetry": 0.15, "Vzz_axis": "towards a neighbouring Te", "isotope": "51V", "quadrupole_coupling_size_MHz": 6.03, "highest_NQR_line_MHz": 1.29}, "V2": {"Vzz_1e21_V_per_m2": 2.58, "asymmetry": 0.81, "Vzz_axis": "at 89° to its shortest bond (to O)", "isotope": "51V", "quadrupole_coupling_size_MHz": 3.24, "highest_NQR_line_MHz": 0.646}, "O": {"Vzz_1e21_V_per_m2": 1.87, "asymmetry": 0.09, "isotope": "17O", "quadrupole_coupling_size_MHz": 1.16, "highest_NQR_line_MHz": 0.347}, "Te1": {"Vzz_1e21_V_per_m2": 5.5, "asymmetry": 0.23}, "Te2": {"Vzz_1e21_V_per_m2": 14.6, "asymmetry": 0.14}}}, "structure": {"cell": {"a": 12.066, "b": 4.053, "c": 9.271, "beta": 93.82}, "sites": [["Ce", "4i", 0.2175, 0, 0.3373], ["V", "2a", 0, 0, 0], ["V", "2d", 0, 0.5, 0.5], ["O", "4i", 0.3308, 0, 0.55], ["Te", "4i", 0.0588, 0, 0.7058], ["Te", "4i", 0.3552, 0, 0.9373]], "relaxed_in": "r²SCAN", "starting_structure": "a calculated one, made by putting other elements into a structure from the Materials Project or the Crystallography Open Database and relaxing it with the learned potential PET-OMat"}, "ground_state": {"method": "r²SCAN", "program": "dft", "energy_above_hull_meV_per_atom": 44, "magnetic_order": "ferromagnetic"}, "notes_on_the_results": {"notes": ["In 10²¹ V/m², Vzz comes out as +14.4 (asymmetry 0.22) at Ce. That isn't given as a value, since the f shell may be partly filled, and this calculation can't be relied on for which of its orbitals are filled.", "By Löwdin's projections, V1's d orbitals hold 3.84 electrons, and dxy + dx²−y² − (dxz + dyz)/2 − dz² is +0.21, with z along the axis of Vzz; V2's d orbitals hold 3.69 electrons, and dxy + dx²−y² − (dxz + dyz)/2 − dz² is +0.02, with z along the axis of Vzz. These counts move charge from anions to cations, so they compare only between sites with like neighbours, and to about 0.03 electron. A positive imbalance makes Vzz more positive, but uneven p orbitals, which aren't counted, often outweigh it.", "At O, Te1 and Te2, a coarser mesh of k-points may change the gradient by up to a quarter, or by 0.04 × 10²¹ V/m² where it is small.", "Where the asymmetry is near 1, Vzz's sign and axis say little."]}, "run_times": {"this_property": ["r²SCAN single point with electric field gradients, 2 runs (10 atoms, spin-polarised): 2.2 min (960 k-points) and 3.6 min (1,920 k-points) on 16 vCPUs (AMD EPYC).", "r²SCAN single point (10 atoms, 384 k-points, spin-polarised): 71 s on 16 vCPUs (AMD EPYC).", "Together these used 1.9 vCPU-hours."]}}